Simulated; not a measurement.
{"series": "A molecule breaks one of a surface atom's bonds (the etchant: HX; the proton's relay: none; the surface: Si(100)-(2×1), with one X on each dimer atom; the site: 1; the bond: to *Si (a back bond), with H going to the reacting atom; the atom's end groups: X₂; the atom's bonds to the solid: 2; the earlier steps: 1 × X₂; the reacting element: C)", "what_changes": "the halogen X", "about": "These values are gathered from the members' own records, and the series may have further members that aren't given here. A pair of members is compared in the methods that have both. The methods disagree on it if two put it in opposite orders, each by more than any stated margin, and it's otherwise too close to tell if one is within that margin. Signs are counted likewise. A percentage is null where the mean size is within the margin. Agreement between methods doesn't show that they're right.", "quantities": [{"quantity": "the barrier from the lowest earlier minimum on the surface to the saddle, in eV", "methods_and_checks": ["Plane-wave PAW DFT on slabs in VASP 6.6.1, with no zero-point terms. A learned potential proposed the structures, r²SCAN+rVV10 converged them, and any other method is a single point on those. Where 17 saddles from the same search were set against experiments, mostly for small molecules on silicon and metals, r²SCAN+rVV10's energy from the gas was off by 0.38 eV on average (70% of their mean size), and too low in 16. Against seven measured activation energies of eliminations from silanes, halodisilanes and germanes in the gas, r²SCAN+rVV10 with zero-point terms was off by 0.18 eV on average (8%), and missed our mark on the changes between like reactions (0.28 eV off, or about 100% of their mean size). On those molecules ωB97M-V (7%) and CCSD(T) (5%) met our marks. The highest step of one atom's removal didn't predict the measured activation energies of eight whole etches of Si and SiO₂, and missed our mark. Three of those, all by halogens or their atoms, had a stage for which no path to a stable product was found, and the other five were off by 0.8 eV on average (about 80%). These checks, and any counts of repeated searches, are from calculations in our DFT code, another code. The quickest 26 of 28 steps that were searched afresh in both codes had the same sort of outcome, though in one a search found only a part of the path. Their r²SCAN+rVV10 barriers and other energies differed by a mean 0.018 eV (under 2%), and by at most 0.05 eV but for two reaction energies (0.13 and 0.28 eV), whose searches probably found different products. The other 2 weren't compared. RPBE has no dispersion term, so can put a state that dispersion binds, as it does a large adsorbed molecule, far too high. The methods' agreement is therefore also counted without it. A value “on a cluster” is a hybrid's on the slab, corrected to the named method on a cluster that is cut from it, and so isn't independent of that hybrid's."], "members": [{"member": "F", "r²SCAN+rVV10": 2.08, "CCSD(T) on a cluster": 2.4, "HSE06-D3(BJ)": 2.19, "rev-vdW-DF2": 1.96, "RPBE": 2.01, "ωB97M-V on a cluster": 2.26}, {"member": "Cl", "note": "Its own record lists a doubt. Its layer is crowded, and the value includes that strain or its relief. DFT also followed a path whose top lies 0.24 eV lower. It was passed over for a side reaction or for its product, so there may be an easier way.", "r²SCAN+rVV10": 2.18, "CCSD(T) on a cluster": 2.53, "HSE06-D3(BJ)": 2.29, "rev-vdW-DF2": 2.04, "RPBE": 2.73, "ωB97M-V on a cluster": 2.46}], "agreement": {"margin": 0.03, "all methods but CCSD(T) on a cluster and RPBE and ωB97M-V on a cluster": {"on_each_member's_sign": {"agree": 2, "disagree": 0}, "on_each_pair's_order": {"agree": 1, "disagree": 0}}, "all methods": {"on_each_member's_sign": {"agree": 2, "disagree": 0}, "on_each_pair's_order": {"agree": 1, "disagree": 0}}, "HSE06-D3(BJ) against r²SCAN+rVV10": {"on_each_member's_sign": {"agree": 2, "disagree": 0}, "on_each_pair's_order": {"agree": 1, "disagree": 0}, "mean_difference": 0.11, "mean_absolute_difference_as_percent_of_the_mean_size": 5.2, "mean_absolute_difference_in_changes_between_members_as_percent_of_their_mean_size": 0.0}, "rev-vdW-DF2 against r²SCAN+rVV10": {"on_each_member's_sign": {"agree": 2, "disagree": 0}, "on_each_pair's_order": {"agree": 1, "disagree": 0}, "mean_difference": -0.13, "mean_absolute_difference_as_percent_of_the_mean_size": 6.1, "mean_absolute_difference_in_changes_between_members_as_percent_of_their_mean_size": 20.0}, "CCSD(T) on a cluster against r²SCAN+rVV10": {"on_each_member's_sign": {"agree": 2, "disagree": 0}, "on_each_pair's_order": {"agree": 1, "disagree": 0}, "mean_difference": 0.335, "mean_absolute_difference_as_percent_of_the_mean_size": 15.7, "mean_absolute_difference_in_changes_between_members_as_percent_of_their_mean_size": 30.0}, "RPBE against r²SCAN+rVV10": {"on_each_member's_sign": {"agree": 2, "disagree": 0}, "on_each_pair's_order": {"agree": 1, "disagree": 0}, "mean_difference": 0.24, "mean_absolute_difference_as_percent_of_the_mean_size": 14.6, "mean_absolute_difference_in_changes_between_members_as_percent_of_their_mean_size": 620.0}, "ωB97M-V on a cluster against r²SCAN+rVV10": {"on_each_member's_sign": {"agree": 2, "disagree": 0}, "on_each_pair's_order": {"agree": 1, "disagree": 0}, "mean_difference": 0.23, "mean_absolute_difference_as_percent_of_the_mean_size": 10.8, "mean_absolute_difference_in_changes_between_members_as_percent_of_their_mean_size": 100.0}}}, {"quantity": "the largest rise on the whole way from the reactants to the products, any desorption included, in eV", "methods_and_checks": ["Plane-wave PAW DFT on slabs in VASP 6.6.1, with no zero-point terms. A learned potential proposed the structures, r²SCAN+rVV10 converged them, and any other method is a single point on those. Where 17 saddles from the same search were set against experiments, mostly for small molecules on silicon and metals, r²SCAN+rVV10's energy from the gas was off by 0.38 eV on average (70% of their mean size), and too low in 16. Against seven measured activation energies of eliminations from silanes, halodisilanes and germanes in the gas, r²SCAN+rVV10 with zero-point terms was off by 0.18 eV on average (8%), and missed our mark on the changes between like reactions (0.28 eV off, or about 100% of their mean size). On those molecules ωB97M-V (7%) and CCSD(T) (5%) met our marks. The highest step of one atom's removal didn't predict the measured activation energies of eight whole etches of Si and SiO₂, and missed our mark. Three of those, all by halogens or their atoms, had a stage for which no path to a stable product was found, and the other five were off by 0.8 eV on average (about 80%). These checks, and any counts of repeated searches, are from calculations in our DFT code, another code. The quickest 26 of 28 steps that were searched afresh in both codes had the same sort of outcome, though in one a search found only a part of the path. Their r²SCAN+rVV10 barriers and other energies differed by a mean 0.018 eV (under 2%), and by at most 0.05 eV but for two reaction energies (0.13 and 0.28 eV), whose searches probably found different products. The other 2 weren't compared. RPBE has no dispersion term, so can put a state that dispersion binds, as it does a large adsorbed molecule, far too high. The methods' agreement is therefore also counted without it. A value “on a cluster” is a hybrid's on the slab, corrected to the named method on a cluster that is cut from it, and so isn't independent of that hybrid's."], "members": [{"member": "F", "r²SCAN+rVV10": 2.08, "CCSD(T) on a cluster": 2.4, "HSE06-D3(BJ)": 2.19, "rev-vdW-DF2": 1.96, "RPBE": 2.12, "ωB97M-V on a cluster": 2.26}, {"member": "Cl", "note": "Its own record lists a doubt. Its layer is crowded, and the value includes that strain or its relief.", "r²SCAN+rVV10": 2.18, "CCSD(T) on a cluster": 2.53, "HSE06-D3(BJ)": 2.29, "rev-vdW-DF2": 2.04, "RPBE": 2.8, "ωB97M-V on a cluster": 2.46}], "agreement": {"margin": 0.03, "all methods but CCSD(T) on a cluster and RPBE and ωB97M-V on a cluster": {"on_each_member's_sign": {"agree": 2, "disagree": 0}, "on_each_pair's_order": {"agree": 1, "disagree": 0}}, "all methods": {"on_each_member's_sign": {"agree": 2, "disagree": 0}, "on_each_pair's_order": {"agree": 1, "disagree": 0}}, "HSE06-D3(BJ) against r²SCAN+rVV10": {"on_each_member's_sign": {"agree": 2, "disagree": 0}, "on_each_pair's_order": {"agree": 1, "disagree": 0}, "mean_difference": 0.11, "mean_absolute_difference_as_percent_of_the_mean_size": 5.2, "mean_absolute_difference_in_changes_between_members_as_percent_of_their_mean_size": 0.0}, "rev-vdW-DF2 against r²SCAN+rVV10": {"on_each_member's_sign": {"agree": 2, "disagree": 0}, "on_each_pair's_order": {"agree": 1, "disagree": 0}, "mean_difference": -0.13, "mean_absolute_difference_as_percent_of_the_mean_size": 6.1, "mean_absolute_difference_in_changes_between_members_as_percent_of_their_mean_size": 20.0}, "CCSD(T) on a cluster against r²SCAN+rVV10": {"on_each_member's_sign": {"agree": 2, "disagree": 0}, "on_each_pair's_order": {"agree": 1, "disagree": 0}, "mean_difference": 0.335, "mean_absolute_difference_as_percent_of_the_mean_size": 15.7, "mean_absolute_difference_in_changes_between_members_as_percent_of_their_mean_size": 30.0}, "RPBE against r²SCAN+rVV10": {"on_each_member's_sign": {"agree": 2, "disagree": 0}, "on_each_pair's_order": {"agree": 1, "disagree": 0}, "mean_difference": 0.33, "mean_absolute_difference_as_percent_of_the_mean_size": 15.5, "mean_absolute_difference_in_changes_between_members_as_percent_of_their_mean_size": 580.0}, "ωB97M-V on a cluster against r²SCAN+rVV10": {"on_each_member's_sign": {"agree": 2, "disagree": 0}, "on_each_pair's_order": {"agree": 1, "disagree": 0}, "mean_difference": 0.23, "mean_absolute_difference_as_percent_of_the_mean_size": 10.8, "mean_absolute_difference_in_changes_between_members_as_percent_of_their_mean_size": 100.0}}}, {"quantity": "the saddle's energy from the gas, in eV", "methods_and_checks": ["Plane-wave PAW DFT on slabs in VASP 6.6.1, with no zero-point terms. A learned potential proposed the structures, r²SCAN+rVV10 converged them, and any other method is a single point on those. Where 17 saddles from the same search were set against experiments, mostly for small molecules on silicon and metals, r²SCAN+rVV10's energy from the gas was off by 0.38 eV on average (70% of their mean size), and too low in 16. Against seven measured activation energies of eliminations from silanes, halodisilanes and germanes in the gas, r²SCAN+rVV10 with zero-point terms was off by 0.18 eV on average (8%), and missed our mark on the changes between like reactions (0.28 eV off, or about 100% of their mean size). On those molecules ωB97M-V (7%) and CCSD(T) (5%) met our marks. The highest step of one atom's removal didn't predict the measured activation energies of eight whole etches of Si and SiO₂, and missed our mark. Three of those, all by halogens or their atoms, had a stage for which no path to a stable product was found, and the other five were off by 0.8 eV on average (about 80%). These checks, and any counts of repeated searches, are from calculations in our DFT code, another code. The quickest 26 of 28 steps that were searched afresh in both codes had the same sort of outcome, though in one a search found only a part of the path. Their r²SCAN+rVV10 barriers and other energies differed by a mean 0.018 eV (under 2%), and by at most 0.05 eV but for two reaction energies (0.13 and 0.28 eV), whose searches probably found different products. The other 2 weren't compared. RPBE has no dispersion term, so can put a state that dispersion binds, as it does a large adsorbed molecule, far too high. The methods' agreement is therefore also counted without it. A value “on a cluster” is a hybrid's on the slab, corrected to the named method on a cluster that is cut from it, and so isn't independent of that hybrid's."], "members": [{"member": "F", "r²SCAN+rVV10": 1.73, "CCSD(T) on a cluster": 2.17, "HSE06-D3(BJ)": 1.97, "rev-vdW-DF2": 1.7, "RPBE": 2.12, "ωB97M-V on a cluster": 2.0}, {"member": "Cl", "note": "Its own record lists a doubt. Its layer is crowded, and the value includes that strain or its relief.", "r²SCAN+rVV10": 2.02, "CCSD(T) on a cluster": 2.38, "HSE06-D3(BJ)": 2.12, "rev-vdW-DF2": 1.89, "RPBE": 2.8, "ωB97M-V on a cluster": 2.3}], "agreement": {"margin": 0.03, "all methods but CCSD(T) on a cluster and RPBE and ωB97M-V on a cluster": {"on_each_member's_sign": {"agree": 2, "disagree": 0}, "on_each_pair's_order": {"agree": 1, "disagree": 0}}, "all methods": {"on_each_member's_sign": {"agree": 2, "disagree": 0}, "on_each_pair's_order": {"agree": 1, "disagree": 0}}, "HSE06-D3(BJ) against r²SCAN+rVV10": {"on_each_member's_sign": {"agree": 2, "disagree": 0}, "on_each_pair's_order": {"agree": 1, "disagree": 0}, "mean_difference": 0.17, "mean_absolute_difference_as_percent_of_the_mean_size": 9.1, "mean_absolute_difference_in_changes_between_members_as_percent_of_their_mean_size": 48.3}, "rev-vdW-DF2 against r²SCAN+rVV10": {"on_each_member's_sign": {"agree": 2, "disagree": 0}, "on_each_pair's_order": {"agree": 1, "disagree": 0}, "mean_difference": -0.08, "mean_absolute_difference_as_percent_of_the_mean_size": 4.3, "mean_absolute_difference_in_changes_between_members_as_percent_of_their_mean_size": 34.5}, "CCSD(T) on a cluster against r²SCAN+rVV10": {"on_each_member's_sign": {"agree": 2, "disagree": 0}, "on_each_pair's_order": {"agree": 1, "disagree": 0}, "mean_difference": 0.4, "mean_absolute_difference_as_percent_of_the_mean_size": 21.3, "mean_absolute_difference_in_changes_between_members_as_percent_of_their_mean_size": 27.6}, "RPBE against r²SCAN+rVV10": {"on_each_member's_sign": {"agree": 2, "disagree": 0}, "on_each_pair's_order": {"agree": 1, "disagree": 0}, "mean_difference": 0.585, "mean_absolute_difference_as_percent_of_the_mean_size": 31.2, "mean_absolute_difference_in_changes_between_members_as_percent_of_their_mean_size": 134.5}, "ωB97M-V on a cluster against r²SCAN+rVV10": {"on_each_member's_sign": {"agree": 2, "disagree": 0}, "on_each_pair's_order": {"agree": 1, "disagree": 0}, "mean_difference": 0.275, "mean_absolute_difference_as_percent_of_the_mean_size": 14.7, "mean_absolute_difference_in_changes_between_members_as_percent_of_their_mean_size": 3.4}}}, {"quantity": "the adsorption energy, in eV", "methods_and_checks": ["Plane-wave PAW DFT on slabs in VASP 6.6.1, with no zero-point terms. A learned potential proposed the structures, r²SCAN+rVV10 converged them, and any other method is a single point on those. Where 17 saddles from the same search were set against experiments, mostly for small molecules on silicon and metals, r²SCAN+rVV10's energy from the gas was off by 0.38 eV on average (70% of their mean size), and too low in 16. Against seven measured activation energies of eliminations from silanes, halodisilanes and germanes in the gas, r²SCAN+rVV10 with zero-point terms was off by 0.18 eV on average (8%), and missed our mark on the changes between like reactions (0.28 eV off, or about 100% of their mean size). On those molecules ωB97M-V (7%) and CCSD(T) (5%) met our marks. The highest step of one atom's removal didn't predict the measured activation energies of eight whole etches of Si and SiO₂, and missed our mark. Three of those, all by halogens or their atoms, had a stage for which no path to a stable product was found, and the other five were off by 0.8 eV on average (about 80%). These checks, and any counts of repeated searches, are from calculations in our DFT code, another code. The quickest 26 of 28 steps that were searched afresh in both codes had the same sort of outcome, though in one a search found only a part of the path. Their r²SCAN+rVV10 barriers and other energies differed by a mean 0.018 eV (under 2%), and by at most 0.05 eV but for two reaction energies (0.13 and 0.28 eV), whose searches probably found different products. The other 2 weren't compared. RPBE has no dispersion term, so can put a state that dispersion binds, as it does a large adsorbed molecule, far too high. The methods' agreement is therefore also counted without it. A value “on a cluster” is a hybrid's on the slab, corrected to the named method on a cluster that is cut from it, and so isn't independent of that hybrid's."], "members": [{"member": "F", "r²SCAN+rVV10": -0.35, "CCSD(T) on a cluster": -0.23, "HSE06-D3(BJ)": -0.23, "rev-vdW-DF2": -0.26, "RPBE": 0.12, "ωB97M-V on a cluster": -0.26}, {"member": "Cl", "note": "Its own record lists a doubt. Its layer is crowded, and the value includes that strain or its relief.", "r²SCAN+rVV10": -0.16, "CCSD(T) on a cluster": -0.15, "HSE06-D3(BJ)": -0.17, "rev-vdW-DF2": -0.15, "RPBE": 0.07, "ωB97M-V on a cluster": -0.15}], "agreement": {"margin": 0.03, "all methods but CCSD(T) on a cluster and RPBE and ωB97M-V on a cluster": {"on_each_member's_sign": {"agree": 2, "disagree": 0}, "on_each_pair's_order": {"agree": 1, "disagree": 0}}, "all methods": {"on_each_member's_sign": {"agree": 0, "disagree": 2}, "on_each_pair's_order": {"agree": 0, "disagree": 1}}, "HSE06-D3(BJ) against r²SCAN+rVV10": {"on_each_member's_sign": {"agree": 2, "disagree": 0}, "on_each_pair's_order": {"agree": 1, "disagree": 0}, "mean_difference": 0.055, "mean_absolute_difference_as_percent_of_the_mean_size": 25.5, "mean_absolute_difference_in_changes_between_members_as_percent_of_their_mean_size": 68.4}, "rev-vdW-DF2 against r²SCAN+rVV10": {"on_each_member's_sign": {"agree": 2, "disagree": 0}, "on_each_pair's_order": {"agree": 1, "disagree": 0}, "mean_difference": 0.05, "mean_absolute_difference_as_percent_of_the_mean_size": 19.6, "mean_absolute_difference_in_changes_between_members_as_percent_of_their_mean_size": 42.1}, "CCSD(T) on a cluster against r²SCAN+rVV10": {"on_each_member's_sign": {"agree": 2, "disagree": 0}, "on_each_pair's_order": {"agree": 1, "disagree": 0}, "mean_difference": 0.065, "mean_absolute_difference_as_percent_of_the_mean_size": 25.5, "mean_absolute_difference_in_changes_between_members_as_percent_of_their_mean_size": 57.9}, "RPBE against r²SCAN+rVV10": {"on_each_member's_sign": {"agree": 0, "disagree": 2}, "on_each_pair's_order": {"agree": 0, "disagree": 1}, "mean_difference": 0.35, "mean_absolute_difference_as_percent_of_the_mean_size": 137.3, "mean_absolute_difference_in_changes_between_members_as_percent_of_their_mean_size": 126.3}, "ωB97M-V on a cluster against r²SCAN+rVV10": {"on_each_member's_sign": {"agree": 2, "disagree": 0}, "on_each_pair's_order": {"agree": 1, "disagree": 0}, "mean_difference": 0.05, "mean_absolute_difference_as_percent_of_the_mean_size": 19.6, "mean_absolute_difference_in_changes_between_members_as_percent_of_their_mean_size": 42.1}}}, {"quantity": "the reaction energy, in eV", "methods_and_checks": ["Plane-wave PAW DFT on slabs in VASP 6.6.1, with no zero-point terms. A learned potential proposed the structures, r²SCAN+rVV10 converged them, and any other method is a single point on those. Where 17 saddles from the same search were set against experiments, mostly for small molecules on silicon and metals, r²SCAN+rVV10's energy from the gas was off by 0.38 eV on average (70% of their mean size), and too low in 16. Against seven measured activation energies of eliminations from silanes, halodisilanes and germanes in the gas, r²SCAN+rVV10 with zero-point terms was off by 0.18 eV on average (8%), and missed our mark on the changes between like reactions (0.28 eV off, or about 100% of their mean size). On those molecules ωB97M-V (7%) and CCSD(T) (5%) met our marks. The highest step of one atom's removal didn't predict the measured activation energies of eight whole etches of Si and SiO₂, and missed our mark. Three of those, all by halogens or their atoms, had a stage for which no path to a stable product was found, and the other five were off by 0.8 eV on average (about 80%). These checks, and any counts of repeated searches, are from calculations in our DFT code, another code. The quickest 26 of 28 steps that were searched afresh in both codes had the same sort of outcome, though in one a search found only a part of the path. Their r²SCAN+rVV10 barriers and other energies differed by a mean 0.018 eV (under 2%), and by at most 0.05 eV but for two reaction energies (0.13 and 0.28 eV), whose searches probably found different products. The other 2 weren't compared. RPBE has no dispersion term, so can put a state that dispersion binds, as it does a large adsorbed molecule, far too high. The methods' agreement is therefore also counted without it. A value “on a cluster” is a hybrid's on the slab, corrected to the named method on a cluster that is cut from it, and so isn't independent of that hybrid's."], "members": [{"member": "F", "note": "It's to the lowest product found, which is at another bond or site than the path. The path's own is -1.24 eV in r²SCAN+rVV10.", "r²SCAN+rVV10": -1.36, "HSE06-D3(BJ)": -1.19, "rev-vdW-DF2": -1.13, "RPBE": -0.69}, {"member": "Cl", "note": "Its own record lists a doubt. Its layer is crowded, and the value includes that strain or its relief.", "r²SCAN+rVV10": -0.62, "CCSD(T) on a cluster": -0.58, "HSE06-D3(BJ)": -0.68, "rev-vdW-DF2": -0.44, "RPBE": 0.32, "ωB97M-V on a cluster": -0.68}], "agreement": {"margin": 0.03, "all methods but RPBE and CCSD(T) on a cluster and ωB97M-V on a cluster": {"on_each_member's_sign": {"agree": 2, "disagree": 0}, "on_each_pair's_order": {"agree": 1, "disagree": 0}}, "all methods": {"on_each_member's_sign": {"agree": 1, "disagree": 1}, "on_each_pair's_order": {"agree": 1, "disagree": 0}}, "HSE06-D3(BJ) against r²SCAN+rVV10": {"on_each_member's_sign": {"agree": 2, "disagree": 0}, "on_each_pair's_order": {"agree": 1, "disagree": 0}, "mean_difference": 0.055, "mean_absolute_difference_as_percent_of_the_mean_size": 11.6, "mean_absolute_difference_in_changes_between_members_as_percent_of_their_mean_size": 31.1}, "rev-vdW-DF2 against r²SCAN+rVV10": {"on_each_member's_sign": {"agree": 2, "disagree": 0}, "on_each_pair's_order": {"agree": 1, "disagree": 0}, "mean_difference": 0.205, "mean_absolute_difference_as_percent_of_the_mean_size": 20.7, "mean_absolute_difference_in_changes_between_members_as_percent_of_their_mean_size": 6.8}, "RPBE against r²SCAN+rVV10": {"on_each_member's_sign": {"agree": 1, "disagree": 1}, "on_each_pair's_order": {"agree": 1, "disagree": 0}, "mean_difference": 0.805, "mean_absolute_difference_as_percent_of_the_mean_size": 81.3, "mean_absolute_difference_in_changes_between_members_as_percent_of_their_mean_size": 36.5}}}]}